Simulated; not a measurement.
{"formula": "ZnCO3", "space_group": "R-3c", "property": "surface energy and band edges", "of": {"face": "(1 0 -1 7)", "termination": "half a plane of ZnO2, with CO at 0.51 Å and ZnO2 at 0.98 Å beneath it as cut"}, "method": {"name": "r²SCAN on a slab, with HSE06 for the band edges that are marked so", "program": "dft", "known_error": "In our tests on ten faces, ionisation energies were on average 0.4 eV off in HSE06 and 0.8 in r²SCAN, and up to 1.1 and 1.7 too low (MgO), and seven faces' affinities 0.3 and 0.4 eV off on average, and up to 0.9 and 1.2; the surface energy is untested."}, "notes": ["The band edges are the crystal's own, and leave out the face's states in the gap.", "The cut leaves half of one plane on each side, and a face that ends in a whole plane can have very different values.", "The cut breaks 14.1 Zn–O (2.11 Å) bonds per nm², for the two new faces together.", "The slab is bare and stoichiometric. A learned potential (PET-OMat) chose its cut and starting positions, from which r²SCAN relaxed it, with its middle held. A reconstruction may have been missed.", "The remaining notes are on the crystal's structure and ground state.", "The gap in r²SCAN is typically 20 to 30% too narrow, by our tests."], "caution": "The crystal's structure or ground state is in some doubt; see the notes after the results.", "structure": {"cell": {"a": 4.65, "c": 14.959}, "sites": [["Zn", "6b", 0, 0, 0], ["C", "6a", 0, 0, 0.25], ["O", "18e", 0.2763, 0, 0.25]], "relaxed_in": "r²SCAN", "starting_structure": "a measured one from the Crystallography Open Database", "slab": {"atoms": 180, "thickness_A": 17.0, "surface_cell": {"a": 9.3, "b": 10.89, "gamma": 102.3}}}, "values": {"surface_energy_J_per_m2": 0.63, "ionisation_energy_eV": 7.3, "electron_affinity_eV": 2.89, "ionisation_energy_hse06_eV": 8.27, "electron_affinity_hse06_eV": 2.44, "gap_at_face_eV": 3.97, "filled_surface_states_above_valence_top_eV": 0.43, "tensile_surface_stress_averaged_over_directions_N_per_m": 0.2, "outer_atoms_move_out_from_slab_middle_A": {"Zn": -0.69, "O": -0.07}}, "ground_state": {"method": "r²SCAN", "program": "dft", "energy_above_hull_meV_per_atom": 0, "magnetic_order": "none"}, "notes_on_the_results": {"notes": ["The remaining notes are on the crystal's structure and ground state.", "Learned potentials relaxed some other structures of this formula and put them higher, and DFT didn't calculate them, so one may still be lower."]}, "run_times": {"this_property": ["The learned potential PET-OMat, first guess at the structure, which DFT may not use (10 atoms): 13 s on 4 vCPUs (Intel Xeon).", "The learned potential PET-OMat, screening and relaxations of candidate slabs, 3 runs (at most 128 atoms): from 2.1 min (1 face) to 6.3 min (13 faces) on 16 vCPUs, summing to 12 min.", "r²SCAN relaxation in a fixed cell, 6 runs (cell with vacuum): from 13 s (40 atoms, 12 k-points, 6 steps) to 90 s (180 atoms, 4 k-points, 5 steps) on 16 vCPUs (AMD EPYC), summing to 4.0 min.", "r²SCAN single point, 8 runs (cell with vacuum): from 11 s (40 atoms, 15 k-points) to 68 s (180 atoms, 6 k-points) on 16 vCPUs (AMD EPYC), summing to 3.6 min.", "r²SCAN single point, 4 runs: from 7 s (10 atoms, 150 k-points) to 24 s (20 atoms, 78 k-points) on 4 vCPUs (AMD EPYC), summing to 59 s.", "r²SCAN single point with band energies, 3 runs (cell with vacuum): from 28 s (60 atoms, 15 k-points, bands at 22 k-points) to 2.5 min (180 atoms, 6 k-points, bands at 14 k-points) on 16 vCPUs (AMD EPYC), summing to 4.0 min.", "r²SCAN single point with band energies, 2 runs (10 atoms, bands at 1 k-point): 5 s (108 k-points) and 6 s (4×4×4 k-mesh) on 4 vCPUs (AMD EPYC).", "HSE06 single point with band energies (10 atoms, 4×4×4 k-mesh, bands at 2 k-points): 12 s on 16 vCPUs (AMD EPYC).", "HSE06 single point, 3 runs (cell with vacuum): from 33 s (40 atoms, 6 k-points) to 3.0 min (120 atoms, 4 k-points) on 16 vCPUs (AMD EPYC), summing to 4.9 min.", "Together these used 7.7 vCPU-hours.", "These runs were for 3 cuts of its faces together."]}}